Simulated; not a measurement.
{"formula": "Pd4Pt3P2", "space_group": "P-1", "property": "optical response and colour of a metal", "method": {"name": "r²SCAN", "program": "dft", "known_error": "In our tests on 21 metals, its reflectance near 633 nm missed the measured one by 4 percentage points in the median, but by 19 to 28 in copper, TiN and AuAl₂, and in an earlier test by 38 in VN."}, "notes": ["The spectrum is that of independent particles, without local fields or spin–orbit coupling. The free electrons' damping isn't calculated, but taken as 0.1 eV. The transitions between bands are smeared by 0.1 eV, and their lifetimes, which would smooth peaks and dips, are left out.", "A reflectance is a flat surface's at normal incidence, and the colour is that of its mirror reflection in daylight. They and ε are means over polarisations. The film is free-standing and has that mean ε, and the sunlight is AM1.5G. The sphere is far smaller than the wavelength, and a value for a range is a mean over photon energy.", "The lowest plasmon is taken as the first energy at which ε₁ rises through zero with an ε₂ under 2, or under 5 if that zero is sharp. The strongest peak of energy loss can lie far higher. Over 8 eV ε₁ often grazes zero, so the plasmon can be many eV wide, and another zero could have counted. Its energy hasn't been tested against measurement."], "values": {"unscreened_plasma_energy_of_free_electrons_eV": 3.08, "least_unscreened_plasma_energy_over_polarisations_eV": 2.81, "polarisation_of_plasmon_and_onset": "in the direction in which the crystal conducts best", "lowest_plasmon_eV": 18.74, "interband_onset_eV": null, "reflectance_percent": {"450 nm": 49, "550 nm": 52, "633 nm": 56, "650 nm": 56}, "permittivity_at_633_nm": {"ε1": -2.6, "ε2": 19}, "interband_ε2": {"0.5 eV": 72, "0.75 eV": 59, "1 eV": 40, "1.25 eV": 34, "1.5 eV": 26, "2 eV": 18, "3 eV": 12, "5 eV": 7.6}, "plasmonic_quality_−ε1/ε2_at_633_nm": 0.14, "colour_CIELAB": {"L*": 78, "a*": 1, "b*": 4, "C*": 4}, "sunlight_absorbed_by_an_opaque_piece_percent": 42, "daylight_through_a_10_nm_film_percent": 26, "width_of_hyperbolic_range_eV": 0.0, "absorption_of_a_small_sphere_in_water_um2_per_um3": {"400 to 700 nm": 17, "700 to 1350 nm": 4.9}, "mean_interband_ε2_from_800_to_2500_nm": 44}, "structure": {"cell": {"a": 4.432, "b": 4.556, "c": 7.621, "alpha": 98.83, "beta": 103.77, "gamma": 105.84}, "sites": [["Pd", "2i", 0.25, 0.2152, 0.4598], ["Pd", "2i", 0.3431, 0.7527, 0.7797], ["Pt", "1a", 0, 0, 0], ["Pt", "2i", 0.2591, 0.6206, 0.1958], ["P", "2i", 0.1694, 0.2012, 0.7511]], "relaxed_in": "r²SCAN", "starting_structure": "a calculated one from the Alexandria database"}, "ground_state": {"method": "r²SCAN", "program": "dft", "energy_above_hull_meV_per_atom": 38, "magnetic_order": "none"}, "notes_on_the_results": {"notes": ["The free electrons' plasma energy is 3.08 eV (3.3 at 23° from b, 3.1 at 41° from a and 2.8 at 29° from c). The plasmon is given for light polarised in the direction in which the crystal conducts best. That polarisation's ε₁ first rises through zero at 0.86 eV, but with an ε₂ of 44 that is too damped to count as a plasmon. The lowest zero that is sharp, or has little loss, is the plasmon at 18.74 eV.", "For light polarised in the direction in which the crystal conducts best, the ε₂ of the transitions between bands is already over 1 at 0.3 eV, the lowest energy that is looked at, so no onset is given. A clear window, in which it stays under 1 just above the plasmon, is looked for only where the plasmon lies under 5 eV.", "At 633 nm, by axis, ε is −8.2 + 19i at 29° from a, −3.2 + 20i at 16° from b and 3.7 + 17i at 14° from c. Depending on the polarisation, the reflectance runs from 48 to 61%, a contrast of 12 points by the unrounded values.", "The absorption of a small sphere of it in water has no strong, clear peak between 0.5 and 5 eV, but rises to 60 μm² per μm³ by 5 eV. The sphere's plasmon needs ε₁ near −3.5 and a small ε₂.", "From 0.31 eV to 6.86 eV, ε₁ is negative for one polarisation and positive for another. But to count as hyperbolic it has to be larger in size than ε₂ in both, and no such range is 0.05 eV wide. Within that stretch it comes nearest at 2.20 eV, where ε is −5.4 + 14i at 26° from a and 5.0 + 17i at 21° from c."]}, "run_times": {"this_property": ["r²SCAN single point with independent-particle optics (9 atoms, 440 k-points, 220-point k-mesh for the optics, 147 bands, k·p interpolation between the k-points): 65 s on 16 vCPUs (AMD EPYC)."]}}